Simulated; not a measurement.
{"formula": "LaCo2Cu", "space_group": "R3m", "property": "electric field gradients and quadrupole couplings", "method": {"name": "r²SCAN", "program": "dft", "known_error": "In our tests on 74 crystals, none a known magnet or with a U, 83 quadrupole couplings lay typically 10% from the measured ones, but small ones can be far off, and in four salts with nearly degenerate d orbitals Fe's Mössbauer splittings were mostly 1.6 to 3 times too large."}, "notes": ["The gradients are for atoms at rest. Vzz is the tensor's principal value of largest size. A coupling is the size of eQVzz/h, for the isotope's tabulated quadrupole moment Q (Stone, IAEA, INDC(NDS)-0833, 2021). A site's number counts its element's sites in the structure's order.", "The gradients are those of the magnetic state, whose order, uneven filling of the orbitals or slight distortion can give a site a gradient or an asymmetry that the structure's symmetry forbids. Where it makes a site's atoms differ, the largest is given. An NQR line leaves out the hyperfine field of that order, which would split it.", "The remaining notes are on the crystal's structure and ground state.", "r²SCAN puts the magnetic metals Cr, Fe and Co too low in energy beside many of their compounds, so one that has been made can seem unstable, most of all where that element is among its competing phases.", "r²SCAN can give a metal moments that are too large, or that the real one lacks, and can choose the wrong order."], "caution": "Some of these results are doubtful; see the notes after them.", "structure": {"cell": {"a": 4.072, "c": 15.093}, "sites": [["La", "3a", 0, 0, 0], ["Co", "3a", 0, 0, 0.193], ["Co", "3a", 0, 0, 0.5116], ["Cu", "3a", 0, 0, 0.8035]], "relaxed_in": "r²SCAN", "starting_structure": "a calculated one from the Alexandria database"}, "values": {"sites": {"La": {"Vzz_1e21_V_per_m2": -14.3, "asymmetry": 0.0, "isotope": "139La", "quadrupole_coupling_size_MHz": 71.4, "highest_NQR_line_MHz": 15.3}, "Co1": {"Vzz_1e21_V_per_m2": 4.92, "asymmetry": 0.0, "isotope": "59Co", "quadrupole_coupling_size_MHz": 49.9, "highest_NQR_line_MHz": 10.7}, "Co2": {"Vzz_1e21_V_per_m2": 3.45, "asymmetry": 0.0, "isotope": "59Co", "quadrupole_coupling_size_MHz": 35.0, "highest_NQR_line_MHz": 7.51}, "Cu": {"Vzz_1e21_V_per_m2": 6.17, "asymmetry": 0.0, "Vzz_axis": "along c", "isotope": "63Cu", "quadrupole_coupling_size_MHz": 32.8, "highest_NQR_line_MHz": 16.4}}}, "ground_state": {"method": "r²SCAN", "program": "dft", "energy_above_hull_meV_per_atom": 70, "magnetic_order": "antiferromagnetic"}, "notes_on_the_results": {"notes": ["By Löwdin's projections, Cu's d orbitals hold 9.69 electrons, and dxy + dx²−y² − (dxz + dyz)/2 − dz² is −0.02, with z along the axis of Vzz. These counts move charge from anions to cations, so they compare only between sites with like neighbours, and to about 0.03 electron. A positive imbalance makes Vzz more positive, but uneven p orbitals, which aren't counted, often outweigh it.", "At La, Co1 and Co2, a coarser mesh of k-points may change the gradient by up to a quarter, or by 0.04 × 10²¹ V/m² where it is small."]}, "run_times": {"this_property": ["r²SCAN single point with electric field gradients, 2 runs (8 atoms, spin-polarised): 81 s (1,728 k-points) and 2.6 min (3,200 k-points) on 16 vCPUs (Intel Xeon).", "r²SCAN single point (8 atoms, 2,000 k-points, spin-polarised): 1.9 min on 16 vCPUs (Intel Xeon).", "Together these used 94 vCPU-minutes."]}}